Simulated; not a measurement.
{"material": "amorphous Bi₂₅Ga₁₅Al₁₁Te₄₉ oxide", "family": "optical oxide films and glasses", "design": {"base": "Te", "second": "Bi", "second_percent": 25, "third": "Ga", "third_percent": 15, "fourth": "Al", "fourth_percent": 11}, "nominal_atomic_percent": {"Al": 4.01, "Bi": 9.11, "Ga": 5.46, "O": 63.57, "Te": 17.85}, "method": "One cell of this glass, which learned potentials quenched from the melt and DFT then relaxed. One cell's values scatter about the glass's. Springs kept the hot anions from pairing. So fast a quench leaves more disorder than a real glass has, and the composition may really crystallise or unmix. VASP then calculated the cells in r²SCAN+rVV10 at one k-point, without spin. A cell counts as relaxed if no force is over 0.15 eV/Å. A learned potential proposes how the ions follow a strain or a field, and directions in which it slides are pinned. That can leave one cell's modulus a fifth too high. The moduli are Voigt's averages, an upper bound. Neighbours are counted within 1.32 times the cation's usual distance to its three nearest anions, and their means are over the cations. The mean bond length averages each kind of bond's median. The formation energy is from the elements' crystals and molecules, whose runs had their own cutoff and k-meshes, with no correction. The electrons' responses are plain r²SCAN's. ε∞ and the Born charges are from our DFT code, by perturbation theory on a 3×3×3 mesh, and the ions' part of κ from its r²SCAN+rVV10 forces at one k-point. For the charges and the ions' part, our DFT code first relaxed each cell's atoms and volume again, in r²SCAN+rVV10. ε∞, the other values and any relaxed structure shown are of the cells as VASP had relaxed them. The spectrum is VASP's, of independent electrons on a 2×2×2 mesh, with the empty bands raised by HSE06's shift. Tauc's line is fitted where α is 30,000 to 200,000 per cm, and no gap is given where it ends well below the cells' lowest transitions. The index is at 633 nm, from our DFT code's ε∞, with that spectrum's dispersion.", "check_against_measurements": {"summary": "Against measurements on dense films and bulk glasses of oxides and oxynitrides, this method's mean error, and its root-mean-square error in a change, were: density 1% low and 5% (45 cases); Young's modulus 18% low and 21% (29 cases); index 1% high and 3% (34 cases); dielectric constant κ 3% low and 37% (76 cases); Tauc gap 13% low and 23% (31 cases, and 1 with no value). Over amorphous materials of all sorts, they were 1% high and 2% for 50 bond lengths, and 1% high and 13% for 53 coordination numbers. No formation energy or thermal conductivity was compared. Those cases had ε∞, the Born charges and the forces from VASP, so the index and κ with our DFT code's haven't been compared with measurements.", "properties": {"density": {"bar": "met", "least_change_taken_as_resolved": "12%"}, "Young's modulus": {"bar": "missed, with an error in a change of 21% (23% among films), against a bar of 11% and 64% for predicting no change", "least_change_taken_as_resolved": "26%"}, "refractive index": {"bar": "missed, with an error in a change of 4.1% among films, against a bar of 3.5% and 19% for predicting no change", "least_change_taken_as_resolved": "7%"}, "dielectric constant κ": {"bar": "missed, with an error in a change of 37% (45% among films), against a bar of 15% and 90% for predicting no change", "least_change_taken_as_resolved": "57%"}, "Tauc gap": {"bar": "missed, with an error in a change of 23%, against a bar of 9% and 39% for predicting no change", "least_change_taken_as_resolved": "26%"}, "mean bond length": {"bar": "missed, with an error in a change of 2.7% among films, against a bar of 2% and 22% for predicting no change", "least_change_taken_as_resolved": "4%"}, "mean coordination number": {"bar": "missed, with an error in a change of 13% (15% among films), against a bar of 10% and 69% for predicting no change", "least_change_taken_as_resolved": "17%"}}}, "atoms_in_the_cell": {"Al": 4, "Bi": 9, "Ga": 5, "O": 63, "Te": 18}, "density_g_per_cm3": 6.009, "youngs_modulus_gpa": 50.451, "mean_coordination": 4.472, "mean_bond_length_angstrom": 2.047, "formation_energy_ev_per_atom": -1.482, "static_dielectric_constant": 19.448, "refractive_index": 2.134, "tauc_gap_ev": 3.614, "bulk_modulus_gpa": 35.081, "shear_modulus_gpa": 20.015, "electronic_dielectric_constant": 4.308, "hse06_gap_between_levels_at_gamma_ev": 3.588, "failures": [], "structure_from_the_learned_potential": {"cubic_cell_side_angstrom": 11.538, "positions_angstrom": {"Al": [[7.913, 8.812, 3.405], [8.764, 2.941, 4.161], [10.445, 8.851, 1.726], [9.06, 3.667, 10.672]], "Bi": [[5.932, 8.762, 0.583], [5.803, 3.351, 4.036], [10.137, 2.548, 7.421], [4.767, 2.834, 7.796], [11.273, 5.715, 8.524], [8.721, 5.929, 2.18], [7.736, 11.397, 5.721], [3.628, 5.838, 9.391], [4.001, 0.422, 10.62]], "Ga": [[3.266, 1.517, 2.174], [6.015, 6.957, 4.645], [3.297, 8.984, 9.632], [0.109, 4.496, 0.232], [1.538, 2.134, 9.996]], "O": [[4.79, 10.066, 9.088], [3.07, 4.324, 0.482], [0.009, 10.072, 2.354], [7.363, 4.211, 10.866], [9.898, 9.648, 0.21], [7.648, 6.798, 0.406], [2.811, 0.037, 7.087], [1.894, 5.066, 4.791], [7.373, 1.847, 4.481], [5.483, 11.478, 6.079], [0.776, 1.221, 8.518], [9.015, 1.966, 11.159], [7.182, 10.705, 8.117], [9.358, 11.357, 3.922], [3.694, 9.033, 11.486], [10.993, 0.036, 6.219], [7.488, 9.464, 4.95], [5.024, 10.757, 1.358], [5.485, 4.279, 1.85], [7.213, 6.478, 5.988], [8.863, 3.832, 6.055], [1.995, 1.144, 11.505], [0.375, 3.423, 10.314], [0.219, 4.129, 6.948], [5.918, 1.359, 9.718], [5.332, 4.743, 8.674], [6.905, 8.325, 9.602], [7.025, 1.158, 1.473], [4.741, 8.157, 5.339], [6.128, 3.9, 6.193], [0.811, 5.908, 10.79], [3.346, 2.247, 9.541], [2.22, 10.571, 9.534], [11.24, 1.171, 1.312], [7.357, 9.783, 2.031], [7.095, 7.232, 3.229], [2.012, 7.668, 9.505], [9.582, 9.139, 7.564], [9.405, 6.301, 7.428], [8.075, 1.727, 8.119], [9.598, 4.05, 9.004], [2.419, 7.631, 3.738], [10.308, 2.27, 4.89], [0.73, 4.504, 1.945], [4.382, 7.657, 8.531], [4.75, 7.947, 2.221], [7.806, 4.382, 3.637], [2.288, 7.04, 1.079], [11.072, 7.317, 1.133], [3.838, 2.142, 5.643], [4.409, 1.904, 0.755], [10.691, 7.742, 9.843], [2.982, 4.169, 7.246], [11.015, 10.67, 9.49], [2.117, 0.118, 2.356], [2.748, 3.048, 3.012], [4.709, 1.128, 3.3], [4.554, 5.746, 4.534], [5.241, 6.204, 10.954], [9.452, 8.173, 2.963], [9.841, 4.666, 0.32], [9.287, 2.542, 2.438], [0.223, 7.36, 6.878]], "Te": [[3.758, 0.252, 5.424], [7.565, 0.519, 9.445], [7.553, 4.914, 7.006], [1.763, 3.565, 5.909], [0.852, 11.232, 0.969], [3.005, 8.573, 1.952], [4.915, 3.695, 0.207], [2.526, 4.826, 2.352], [9.676, 9.371, 9.82], [3.231, 6.937, 5.303], [6.219, 11.452, 2.66], [0.799, 7.739, 11.241], [5.976, 8.959, 8.101], [1.044, 10.936, 8.055], [11.024, 0.525, 4.412], [9.158, 1.063, 1.329], [10.016, 7.796, 6.346], [7.043, 6.024, 10.284]]}}, "structure_relaxed_by_dft": {"cubic_cell_side_angstrom": 11.596, "positions_angstrom": {"Al": [[7.915, 8.846, 3.381], [8.762, 2.934, 4.185], [10.477, 8.883, 1.682], [9.128, 3.694, 10.756]], "Bi": [[5.968, 8.847, 0.526], [5.782, 3.34, 4.053], [10.189, 2.585, 7.487], [4.694, 2.848, 7.822], [11.316, 5.771, 8.555], [8.713, 5.959, 2.22], [7.702, 11.438, 5.743], [3.67, 5.884, 9.475], [4.08, 0.43, 10.66]], "Ga": [[3.226, 1.518, 2.048], [6.068, 6.975, 4.711], [3.303, 9.032, 9.673], [0.095, 4.547, 0.261], [1.574, 2.147, 10.17]], "O": [[4.86, 10.09, 9.199], [3.146, 4.33, 0.47], [11.541, 10.126, 2.349], [7.431, 4.268, 10.955], [9.972, 9.67, 0.15], [7.679, 6.862, 0.42], [2.829, 0.261, 7.136], [1.936, 5.069, 4.798], [7.373, 1.822, 4.482], [5.444, 11.553, 6.082], [0.782, 1.239, 8.681], [9.063, 1.989, 11.254], [7.19, 10.765, 8.165], [9.428, 11.387, 4.069], [3.703, 9.063, 11.533], [11.066, 0.194, 6.359], [7.487, 9.497, 4.929], [5.071, 10.85, 1.264], [5.554, 4.283, 1.844], [7.241, 6.438, 6.052], [8.854, 3.831, 6.118], [2.111, 1.182, 0.12], [0.346, 3.382, 10.469], [0.193, 4.192, 6.924], [5.961, 1.382, 9.703], [5.315, 4.748, 8.676], [6.974, 8.348, 9.639], [7.081, 1.151, 1.47], [4.766, 8.172, 5.355], [6.142, 3.861, 6.235], [0.811, 5.928, 10.824], [3.364, 2.289, 9.656], [2.28, 10.662, 9.558], [11.3, 1.171, 1.331], [7.356, 9.825, 2.019], [7.128, 7.24, 3.268], [2.024, 7.7, 9.53], [9.626, 9.165, 7.554], [9.403, 6.341, 7.545], [8.179, 1.68, 8.182], [9.653, 4.08, 9.083], [2.52, 7.638, 3.693], [10.306, 2.294, 4.93], [0.79, 4.557, 1.95], [4.422, 7.711, 8.579], [4.796, 7.998, 2.162], [7.821, 4.385, 3.678], [2.337, 7.042, 1.026], [11.164, 7.359, 1.118], [3.893, 2.21, 5.58], [4.53, 1.924, 0.728], [10.759, 7.773, 9.882], [2.923, 4.168, 7.295], [11.127, 10.663, 9.498], [2.091, 0.112, 2.445], [2.801, 3.06, 2.953], [4.695, 1.11, 3.223], [4.596, 5.751, 4.581], [5.319, 6.241, 10.99], [9.452, 8.202, 2.896], [9.881, 4.713, 0.354], [9.318, 2.524, 2.473], [0.143, 7.357, 6.891]], "Te": [[3.734, 0.327, 5.446], [7.591, 0.499, 9.485], [7.534, 4.872, 7.069], [1.733, 3.6, 5.928], [0.855, 11.285, 1.054], [3.042, 8.578, 1.897], [4.995, 3.704, 0.201], [2.59, 4.832, 2.327], [9.76, 9.408, 9.834], [3.269, 6.955, 5.284], [6.21, 11.535, 2.624], [0.818, 7.747, 11.28], [6.008, 8.989, 8.17], [1.076, 11.061, 8.115], [11.054, 0.568, 4.529], [9.214, 1.072, 1.338], [9.984, 7.77, 6.388], [7.129, 6.068, 10.363]]}}, "run_times": ["r²SCAN response to a field in our DFT code, 8 runs (99 to 104 atoms): 32 to 47 s each on one H100.", "r²SCAN+rVV10 relaxation in our DFT code, 4 runs (99 to 104 atoms): 89 to 195 s each on 8 vCPUs (AMD EPYC, Intel Xeon).", "r²SCAN+rVV10 force constants in our DFT code, along moves proposed by the learned potential PET-MAD-S 1.6, 4 runs (99 to 104 atoms): 236 to 1,170 s each on 8 vCPUs (AMD EPYC, Intel Xeon)."]}